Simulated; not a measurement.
{"formula": "Ti6Ga2N", "space_group": "I4/mmm", "property": "magnetic ground state among collinear orders", "method": {"name": "r²SCAN", "program": "dft", "known_error": "On metals with no moment on V to Ni or in an f shell in our tests, it told rightly whether a magnet has a net moment or is an antiferromagnet in 4 of 7, gave moments to 7 of 18 that have no magnetic order, and made weak magnets' moments several times too large. Its competing phases and elements may have used any of our builds. Put on one zero, their energies agreed within 0.13 meV per atom in nine of ten, but about one magnetic run in fifty ended in another state."}, "notes": ["The moments are spins alone, and a site's is that within a sphere whose radius is about 0.4 of its atom's shortest bond.", "A label such as Ti1 counts that element's sites, in the structure's order."], "caution": "Some of these results are doubtful; see the notes after them.", "structure": {"cell": {"a": 5.896, "c": 7.666}, "sites": [["Ti", "4e", 0, 0, 0.2703], ["Ti", "8h", 0.2486, 0.2486, 0], ["Ga", "4d", 0, 0.5, 0.25], ["N", "2a", 0, 0, 0]], "relaxed_in": "r²SCAN", "starting_structure": "a calculated one from the Alexandria database"}, "values": {"magnetic_order": "antiferromagnetic", "kind_of_order_is_decided_in_this_method": true, "net_moment_μB_per_formula_unit": 0.0, "site_moments_μB": {"Ti1": [0.32, -0.32], "Ti2": [0.14, -0.14]}, "list_of_orders": [{"order": "spins opposed in all of the Ti1–Ti2 pairs at 2.75 Å and all of the Ti1–Ti1 pairs at 4.12 Å", "energy_meV_per_magnetic_atom": -2.4}, {"order": "parallel spins (0.1 μB on Ti)", "energy_meV_per_magnetic_atom": 0}, {"order": "no moments", "energy_meV_per_magnetic_atom": 5.3}]}, "ground_state": {"method": "r²SCAN", "program": "dft", "energy_above_hull_meV_per_atom": 62}, "notes_on_the_results": {"notes": ["By their coarse meshes of k-points, the list's energies can be several meV off.", "Spins are parallel out to 4.14 Å, and opposed in all of the Ti1–Ti1 pairs at 4.18 Å and in all at 5.66 Å. The spins form alternating (100) layers, 2.9 Å apart. The pairs that N bridges at over 140° are Ti–N–Ti at 4.14 Å (180°), all parallel. Only some starts reach its moments, and DFT often gives such a metal moments that the real one lacks, so this one's may not be real.", "This is the lowest state found from 20 collinear starts. The list's distances and energies, per magnetic atom, are from rougher runs with fewer k-points, on the structure relaxed from parallel spins. The order that ends lowest has all of Ti1–Ti1 at 4.12 Å opposed. With the two compared states relaxed and with the full k-points, this state lies 6.5 meV per magnetic atom below parallel spins. The atoms that count as magnetic here are 1/3 of the Ti."]}}